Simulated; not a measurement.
{"formula": "Ca2Sn3O8", "space_group": "C2/m", "property": "Seebeck coefficient against doping and temperature", "of": {"carriers": "holes"}, "method": {"name": "Boltzmann equation at a constant relaxation time, on HSE06's bands with spin–orbit coupling", "program": "The DFT code and BoltzTraP2 26.3.1", "known_error": "In our only tests with gaps over 1 eV in r²SCAN, on three oxides and TiCoSb, whose gaps reach 2.2 eV, it fell short of all 14 measured coefficients, typically by a third. Our tests had bands that were fitted to HSE06's levels at fewer k-points."}, "notes": ["Each mass is that of one parabolic band with as many holes and the same conductivity or Seebeck coefficient.", "The values without an axis are for grains of all orientations side by side. In so low a symmetry the axes are the conductivity's principal ones, which are found anew at each doping and temperature.", "While one sign of carrier conducts, the coefficient depends on how the relaxation time changes with energy, and not on its length. The second set of values has scattering in proportion to the density of states, which in doped crystals missed measurements by more, nearly always falling short, and sometimes had the wrong sign.", "Doping only moves the Fermi level in the static crystal's bands, which is crude at 10²¹ per cm³. Phonon drag and polarons are left out, and whether the crystal can be so doped or so heated isn't calculated.", "The remaining notes are on the crystal's structure and ground state.", "The gap in r²SCAN is typically 20 to 30% too narrow, by our tests."], "caution": "Some of these results are doubtful; see the notes after them.", "structure": {"cell": {"a": 11.362, "b": 6.349, "c": 5.335, "beta": 110.6}, "sites": [["Ca", "4i", 0.2803, 0, 0.8453], ["Sn", "2a", 0, 0, 0], ["Sn", "4h", 0, 0.2619, 0.5], ["O", "4i", 0.1013, 0, 0.4136], ["O", "4i", 0.392, 0, 0.5585], ["O", "8j", 0.1089, 0.2206, 0.8972]], "relaxed_in": "r²SCAN", "starting_structure": "a calculated one from the Materials Project"}, "values": {"net_doping_per_cm3": [1e+18, 1e+19, 1e+20, 1e+21], "seebeck_coefficient_microvolt_per_K": {"300 K": [786, 587, 389, 191], "600 K": [838, 640, 441, 242], "900 K": [872, 674, 476, 278]}, "seebeck_coefficient_with_scattering_by_density_of_states_microvolt_per_K": {"300 K": [782, 584, 386, 196], "600 K": [833, 634, 436, 236], "900 K": [857, 658, 460, 260]}, "seebeck_coefficient_by_axis_microvolt_per_K": {"best conducting": {"300 K": [789, 591, 392, 193], "600 K": [828, 630, 431, 230], "900 K": [856, 657, 459, 260]}, "second": {"300 K": [784, 586, 388, 194], "600 K": [859, 661, 463, 266], "900 K": [895, 697, 499, 301]}, "third": {"300 K": [767, 569, 370, 168], "600 K": [834, 635, 437, 241], "900 K": [891, 692, 494, 300]}}, "conductivity_over_relaxation_time_1e18_per_ohm_m_s": {"300 K": [0.0047, 0.047, 0.46, 4.4], "600 K": [0.0037, 0.037, 0.37, 3.5], "900 K": [0.003, 0.03, 0.3, 2.9]}, "conductivity_over_relaxation_time_by_axis_1e18_per_ohm_m_s": {"best conducting": {"300 K": [0.0087, 0.087, 0.87, 8.3], "600 K": [0.0067, 0.067, 0.66, 6.4], "900 K": [0.0051, 0.051, 0.51, 4.9]}, "second": {"300 K": [0.0039, 0.039, 0.39, 3.7], "600 K": [0.0034, 0.034, 0.33, 3.3], "900 K": [0.0031, 0.031, 0.31, 3.0]}, "third": {"300 K": [0.0014, 0.014, 0.14, 1.2], "600 K": [0.00097, 0.0097, 0.097, 0.9], "900 K": [0.00083, 0.0082, 0.082, 0.79]}}, "fermi_level_below_the_valence_band_top_eV": {"300 K": [-0.18, -0.12, -0.06, 0.0], "600 K": [-0.41, -0.29, -0.17, -0.05], "900 K": [-0.65, -0.48, -0.3, -0.11]}, "conductivity_mass_in_electron_masses": {"300 K": [6.0, 6.0, 6.1, 6.4], "600 K": [7.7, 7.7, 7.7, 8.0], "900 K": [9.4, 9.4, 9.4, 9.7]}, "seebeck_mass_in_electron_masses": {"300 K": [9.6, 9.6, 9.5, 8.9], "600 K": [7.2, 7.2, 7.2, 6.9], "900 K": [6.3, 6.3, 6.3, 6.1]}, "highest_power_factor_over_relaxation_time_1e10_W_per_m_K2_s": {"300 K": 16, "600 K": 21, "900 K": 22}, "doping_at_that_power_factor_per_cm3": {"300 K": 1e+21, "600 K": 1e+21, "900 K": 1e+21}, "seebeck_coefficient_at_that_power_factor_microvolt_per_K": {"300 K": 191, "600 K": 242, "900 K": 278}, "gap_of_these_bands_eV": 4.32}, "ground_state": {"method": "r²SCAN", "program": "dft", "energy_above_hull_meV_per_atom": 17, "magnetic_order": "none"}, "notes_on_the_results": {"notes": ["The holes are so heavy that they may hop rather than move in bands, which the calculation assumes.", "HSE06's levels were calculated at every k-point. A rough fit to them, from r²SCAN's bands, served only to choose the first of those k-points.", "The bands have a gap of 4.32 eV, against a gap of 3.28 eV in r²SCAN with spin–orbit coupling.", "Within 0.3 eV of their top, the valence bands have maxima at a point near k = (0.04, 0.54, 0.18) (4 valleys), at the zone-boundary point k = (1, 0, 0) (one valley, 0.12 eV lower), at the zone-boundary point k = (1, 0, −0.5) (one valley, 0.13 eV lower), at the zone-boundary point k = (0, 0, 0.5) (one valley, 0.16 eV lower) and further off at other points. Here k is in the reciprocal axes of the conventional cell. Valleys with a barrier of under 15 meV between them count as one. Where two bands cross, the interpolation can make the crossing look like a valley.", "The sums count the calculated bands' states within 1.2 eV of the band edges, with BoltzTraP2's limit on the Fermi function's argument (fd._FD_XMAX) set to 60. For the second set, our script finds the mean squared velocity at each energy in bins of 0.005 meV, on up to eight randomly shifted k-meshes.", "BoltzTraP2 interpolated the bands from 243 k-points that symmetry leaves distinct, and misses further points near the edges by about 1 meV. As a check, the sums were repeated with those further points in the interpolation, with other random shifts. That changes the given tables of Seebeck coefficients and conductivities by 1% or less, with a coefficient's size taken as at least 86 μV/K and at most 500.", "The highest power factor is sought among the dopings of 10¹⁷ to 10²¹ per cm³ that give the coefficient the carriers' own sign, and leave the Fermi level within 0.5 eV of the gap. At 300, 600 and 900 K it is still rising at one of those limits."]}, "run_times": {"this_property": ["r²SCAN+SOC single point with band energies, 6 runs (13 atoms, 60 k-points): from 13 s (bands at 9 k-points) to 29 s (bands at 67 k-points) on 16 vCPUs (AMD EPYC), summing to 2.1 min.", "Gaussian-process model of a hybrid's correction to the bands, 4 runs: 1 to 4 s each on 4 vCPUs (AMD EPYC), summing to 9 s.", "HSE06+SOC single point with band energies, 6 runs (13 atoms, 24 k-points, light settings): from 77 s (bands at 12 k-points) to 11 min (bands at 145 k-points) on 16 vCPUs, summing to 27 min.", "BoltzTraP2, band interpolation and Boltzmann transport, 2 runs (13 atoms, 12 bands): 25 s (243 irreducible k-points) and 25 s (283 irreducible k-points) on 4 vCPUs (AMD EPYC).", "BoltzTraP2, band interpolation and search for valleys (13 atoms, 12 bands, 243 irreducible k-points): 4 s on 4 vCPUs (AMD EPYC).", "Together these used 7.9 vCPU-hours."]}}